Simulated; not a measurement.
{"material": "amorphous In₀.₆Ta₀.₄O₁.₉ on GaP", "family": "amorphous insulators on silicon, germanium and other cubic channels", "design": {"channel": "GaP", "host": "In", "guest": "Ta", "share": 0.4, "nitrogen": 0}, "what": "one periodic stack of amorphous In₀.₆Ta₀.₄O₁.₉ and GaP(001), with two interfaces", "formula": "Ga48In25Ta17O92P40", "method": "A stack is periodic, with two abrupt interfaces on GaP(001), and has no native oxide, interlayer, hydrogen or fixed charge. Both of the channel's faces end in Ga. The insulator has just enough extra anions to take the electrons of the faces' cut bonds. The insulator was melted and quenched between the faces by the learned potential PET-MAD, with every mass set to 25 u, under restraints that keep the channel whole, its back bonds free of anions, the anions apart and the film unpolarised. Then r²SCAN relaxed it for up to about eight steps at one k-point, with the channel's inner planes held, and lined up the two sides by the potentials at their atoms. The insulator's edges are medians over 6 cells of the glass alone, which PET-MAD quenched and r²SCAN relaxed. They are from PBE0 with 1/ε∞ of exact exchange, in one snapshot of PET-MAD's zero-point and 300 K vibrations. The channel's edges are HSE06's at r²SCAN's lattice, with the valence edge raised as spin–orbit coupling raises r²SCAN's. The code is our DFT code, but for the channel's lattice and spin–orbit shift and the glass's ε∞, which are VASP's.", "check_against_measurements": {"summary": "This method failed its check, against internal photoemission from one group on 12 channels and photoemission from seven groups on silicon. Between channels, a change in the insulator's conduction edge over the channel's valence edge was 0.68 eV off (root mean square), where 0.5 was allowed and predicting no change gives 0.70. A change of insulator was 0.69 eV off for electrons, against 0.64, and 0.87 for holes, against 0.92. Without silica, both were about twice as far off as predicting no change. Against internal photoemission, the conduction edges of insulators other than silica lay 0.5 eV too low on silicon, on average, and 0.5 eV too high on germanium. Barriers for holes were 0.7 eV too high on average, and Al₂O₃'s and HfO₂'s on silicon 0.9 to 2.3 eV too high. Nine of the alloy channels weren't compared, SiGe among them. The channel's gap, which the barrier for electrons subtracts, is unchecked, as are the density, the permittivity and the bonds.", "properties": {}}, "caveats": ["The potential feels no long-range field, and it sets where the ions near the interface end up, and so the interface's dipole. Melting eight pairs again in r²SCAN moved their mean barriers by up to 0.7 eV, and the standard errors leave that out.", "A stack has a gap if r²SCAN gives it over 0.3 eV at its one k-point. The others are averaged in, and the mean is unsound if they are the majority.", "By our own rule, a cell is partly crystallised if its cations' strongest Bragg peak is over half a perfect crystal's. Glassy ones have 0.15 to 0.4 of it, and some lie between.", "The hybrid's gaps of these glasses can miss those of real films by about 2 eV either way. Silica's is 9.9 eV against a measured 8.9 (Afanas'ev and Stesmans, 2000)."], "this_stack": {"electron_barrier_ev": 0.019, "hole_barrier_ev": 2.134, "r2scan_gap_at_one_k_point_ev": 1.939}, "mean_of_all_stacks": {"electron_barrier_ev": -0.328, "hole_barrier_ev": 2.48, "percent_with_a_gap": 90.0}, "partly_crystallised": false, "strongest_bragg_peak_of_the_cations": 0.253, "mean_atom_of_the_channel_faces": {"bonds_to_insulator_anions": 2.0, "bonds_to_insulator_cations": 0.062, "bonds_along_the_face": 0.0, "share_with_under_four_bonds": 0.0}, "largest_force_left_ev_angstrom": 0.046, "quench_ps": 14.4, "structure_from_learned_potential": {"lattice_angstrom": [[10.9, 0.0, 0.0], [0.0, 10.9, 0.0], [0.0, 0.0, 30.923]], "sites_fractional": [["Ga", 0.0213, 0.9973, 0.4417], ["Ga", 0.2115, 0.2334, 0.4517], ["Ga", 0.954, 0.4637, 0.4425], ["Ga", 0.2477, 0.7603, 0.4425], ["Ga", 0.527, 0.039, 0.4369], ["Ga", 0.7505, 0.2429, 0.4304], ["Ga", 0.4821, 0.5067, 0.4385], ["Ga", 0.7167, 0.7169, 0.4408], ["P", 0.116, 0.3725, 0.4016], ["P", 0.3663, 0.1373, 0.401], ["P", 0.1307, 0.8757, 0.3939], ["P", 0.3662, 0.6341, 0.3952], ["P", 0.6154, 0.3778, 0.3959], ["P", 0.884, 0.1127, 0.3951], ["P", 0.6234, 0.8754, 0.3994], ["P", 0.8672, 0.6191, 0.3976], ["Ga", 0.0009, 0.2475, 0.353], ["Ga", 0.2554, 0.0045, 0.3532], ["Ga", 0.9989, 0.7489, 0.3533], ["Ga", 0.2452, 0.4989, 0.3546], ["Ga", 0.4937, 0.2514, 0.353], ["Ga", 0.7511, 0.9952, 0.353], ["Ga", 0.4981, 0.7525, 0.353], ["Ga", 0.7446, 0.4966, 0.3517], ["P", 0.125, 0.125, 0.3084], ["P", 0.375, 0.375, 0.3084], ["P", 0.125, 0.625, 0.3084], ["P", 0.375, 0.875, 0.3084], ["P", 0.625, 0.125, 0.3084], ["P", 0.875, 0.375, 0.3084], ["P", 0.625, 0.625, 0.3084], ["P", 0.875, 0.875, 0.3084], ["Ga", 0.0, 0.0, 0.2644], ["Ga", 0.25, 0.25, 0.2644], ["Ga", 0.0, 0.5, 0.2644], ["Ga", 0.25, 0.75, 0.2644], ["Ga", 0.5, 0.0, 0.2644], ["Ga", 0.75, 0.25, 0.2644], ["Ga", 0.5, 0.5, 0.2644], ["Ga", 0.75, 0.75, 0.2644], ["P", 0.125, 0.375, 0.2203], ["P", 0.375, 0.125, 0.2203], ["P", 0.125, 0.875, 0.2203], ["P", 0.375, 0.625, 0.2203], ["P", 0.625, 0.375, 0.2203], ["P", 0.875, 0.125, 0.2203], ["P", 0.625, 0.875, 0.2203], ["P", 0.875, 0.625, 0.2203], ["Ga", 0.0, 0.25, 0.1762], ["Ga", 0.25, 0.0, 0.1762], ["Ga", 0.0, 0.75, 0.1762], ["Ga", 0.25, 0.5, 0.1762], ["Ga", 0.5, 0.25, 0.1762], ["Ga", 0.75, 0.0, 0.1762], ["Ga", 0.5, 0.75, 0.1762], ["Ga", 0.75, 0.5, 0.1762], ["P", 0.125, 0.125, 0.1322], ["P", 0.375, 0.375, 0.1322], ["P", 0.125, 0.625, 0.1322], ["P", 0.375, 0.875, 0.1322], ["P", 0.625, 0.125, 0.1322], ["P", 0.875, 0.375, 0.1322], ["P", 0.625, 0.625, 0.1322], ["P", 0.875, 0.875, 0.1322], ["Ga", 0.005, 0.9957, 0.087], ["Ga", 0.2487, 0.2533, 0.0866], ["Ga", 0.0071, 0.495, 0.0873], ["Ga", 0.2525, 0.7478, 0.0878], ["Ga", 0.5022, 0.0009, 0.0872], ["Ga", 0.7577, 0.2425, 0.0885], ["Ga", 0.5043, 0.4986, 0.0901], ["Ga", 0.7489, 0.7521, 0.087], ["P", 0.1377, 0.3849, 0.0385], ["P", 0.3717, 0.1219, 0.0431], ["P", 0.1256, 0.8628, 0.0415], ["P", 0.3915, 0.6325, 0.0474], ["P", 0.6254, 0.3649, 0.0478], ["P", 0.8928, 0.1333, 0.0429], ["P", 0.636, 0.8911, 0.0411], ["P", 0.8708, 0.612, 0.0467], ["Ga", 0.0222, 0.2494, 0.9937], ["Ga", 0.2309, 0.0108, 0.9999], ["Ga", 0.986, 0.7321, 0.0016], ["Ga", 0.2969, 0.4987, 0.9994], ["Ga", 0.4897, 0.2609, 0.0034], ["Ga", 0.7909, 0.9946, 0.9982], ["Ga", 0.5207, 0.7508, 0.0011], ["Ga", 0.7302, 0.4996, 0.0042], ["O", 0.4973, 0.5085, 0.7135], ["Ta", 0.972, 0.711, 0.5017], ["O", 0.9787, 0.5224, 0.499], ["O", 0.8898, 0.8588, 0.98], ["O", 0.1283, 0.2404, 0.6002], ["O", 0.1627, 0.5107, 0.8908], ["O", 0.0247, 0.6324, 0.9537], ["O", 0.3434, 0.2309, 0.8966], ["O", 0.8866, 0.4259, 0.5908], ["O", 0.6936, 0.6125, 0.6862], ["O", 0.1367, 0.8065, 0.7864], ["O", 0.8406, 0.1682, 0.6385], ["Ta", 0.7543, 0.7653, 0.8432], ["O", 0.6368, 0.7943, 0.7354], ["Ta", 0.6065, 0.6362, 0.531], ["O", 0.8438, 0.3267, 0.7852], ["O", 0.6619, 0.2583, 0.7407], ["Ta", 0.9465, 0.3722, 0.7401], ["O", 0.3163, 0.7146, 0.8765], ["Ta", 0.5457, 0.5683, 0.6585], ["In", 0.7962, 0.7807, 0.691], ["O", 0.3233, 0.8523, 0.4829], ["O", 0.0926, 0.8144, 0.901], ["Ta", 0.9807, 0.6965, 0.7831], ["O", 0.458, 0.5868, 0.5563], ["O", 0.2693, 0.9951, 0.8571], ["O", 0.5011, 0.0083, 0.5763], ["In", 0.4125, 0.1162, 0.8334], ["Ta", 0.6735, 0.2775, 0.8016], ["In", 0.9314, 0.9087, 0.9173], ["O", 0.2166, 0.5493, 0.5667], ["Ta", 0.108, 0.1584, 0.5451], ["Ta", 0.3814, 0.9334, 0.5333], ["O", 0.9663, 0.3188, 0.9436], ["O", 0.5532, 0.2776, 0.858], ["In", 0.333, 0.4722, 0.7488], ["O", 0.4807, 0.0308, 0.4931], ["O", 0.9447, 0.2083, 0.5389], ["O", 0.5097, 0.013, 0.8791], ["O", 0.5405, 0.8067, 0.5336], ["O", 0.691, 0.8961, 0.8083], ["Ta", 0.3269, 0.6429, 0.5975], ["O", 0.7951, 0.7109, 0.4948], ["O", 0.0935, 0.443, 0.6557], ["O", 0.692, 0.4893, 0.5291], ["O", 0.4917, 0.4965, 0.901], ["O", 0.5143, 0.779, 0.9421], ["O", 0.9542, 0.8029, 0.731], ["In", 0.1962, 0.1107, 0.9081], ["O", 0.7999, 0.6579, 0.7911], ["O", 0.2287, 0.6249, 0.7281], ["O", 0.657, 0.2457, 0.554], ["In", 0.3075, 0.7682, 0.7626], ["O", 0.4202, 0.9161, 0.772], ["O", 0.0148, 0.938, 0.6502], ["Ta", 0.5613, 0.2856, 0.6034], ["In", 0.681, 0.0673, 0.8929], ["O", 0.8331, 0.3403, 0.6945], ["O", 0.9515, 0.416, 0.8608], ["Ta", 0.4791, 0.3212, 0.9107], ["O", 0.6282, 0.6262, 0.9897], ["O", 0.0997, 0.3497, 0.7783], ["O", 0.5837, 0.628, 0.4654], ["Ta", 0.7345, 0.1659, 0.6945], ["O", 0.846, 0.346, 0.4631], ["In", 0.634, 0.6248, 0.9215], ["O", 0.3132, 0.1947, 0.7861], ["In", 0.8681, 0.6076, 0.5989], ["O", 0.6028, 0.1933, 0.6497], ["O", 0.7457, 0.4663, 0.9461], ["O", 0.6073, 0.4439, 0.6215], ["O", 0.0428, 0.0013, 0.5672], ["O", 0.6154, 0.0381, 0.7124], ["O", 0.2688, 0.6343, 0.9636], ["In", 0.2555, 0.3501, 0.6413], ["O", 0.0762, 0.0732, 0.7768], ["O", 0.6125, 0.44, 0.7989], ["O", 0.2913, 0.9715, 0.9469], ["In", 0.0237, 0.9868, 0.7154], ["Ta", 0.1923, 0.1883, 0.7438], ["In", 0.8278, 0.3584, 0.5313], ["In", 0.6161, 0.863, 0.5971], ["O", 0.1101, 0.1067, 0.4736], ["O", 0.0158, 0.0503, 0.8827], ["O", 0.3656, 0.435, 0.4711], ["O", 0.8044, 0.0663, 0.9441], ["O", 0.4898, 0.7167, 0.6324], ["O", 0.5951, 0.6921, 0.854], ["Ta", 0.1245, 0.4143, 0.8366], ["In", 0.915, 0.5042, 0.9188], ["O", 0.3943, 0.2871, 0.6007], ["O", 0.2632, 0.0551, 0.5432], ["O", 0.9829, 0.8663, 0.4776], ["O", 0.0643, 0.5801, 0.8151], ["O", 0.2842, 0.3214, 0.7097], ["O", 0.7428, 0.9024, 0.645], ["In", 0.3967, 0.8779, 0.902], ["O", 0.5813, 0.1138, 0.797], ["O", 0.8507, 0.0669, 0.7201], ["O", 0.0417, 0.2472, 0.7095], ["O", 0.5679, 0.2228, 0.9501], ["In", 0.4305, 0.5804, 0.8447], ["In", 0.8772, 0.0048, 0.6073], ["Ta", 0.5867, 0.949, 0.7623], ["O", 0.7641, 0.8907, 0.8873], ["O", 0.1853, 0.2977, 0.5079], ["In", 0.0881, 0.6177, 0.6819], ["O", 0.2969, 0.4558, 0.818], ["O", 0.3662, 0.5189, 0.6412], ["O", 0.1998, 0.7127, 0.6371], ["In", 0.9362, 0.2317, 0.883], ["O", 0.7015, 0.683, 0.583], ["O", 0.6631, 0.1284, 0.4607], ["In", 0.1211, 0.8573, 0.6025], ["Ta", 0.1778, 0.6655, 0.9144], ["O", 0.9344, 0.8137, 0.8279], ["O", 0.7724, 0.1914, 0.8521], ["O", 0.1256, 0.1265, 0.9725], ["In", 0.6271, 0.6021, 0.7583], ["O", 0.9688, 0.5469, 0.7368], ["O", 0.1419, 0.6647, 0.4766], ["O", 0.1285, 0.2578, 0.8635], ["O", 0.2109, 0.0569, 0.7071], ["O", 0.8114, 0.6541, 0.8905], ["In", 0.0969, 0.9515, 0.8287], ["In", 0.6431, 0.0705, 0.5267], ["In", 0.2114, 0.4901, 0.504], ["O", 0.3955, 0.3791, 0.9725], ["O", 0.4384, 0.6369, 0.781], ["In", 0.9663, 0.3093, 0.6368], ["O", 0.9299, 0.684, 0.6535], ["O", 0.7584, 0.9585, 0.5582], ["O", 0.9928, 0.7293, 0.561], ["O", 0.3004, 0.8119, 0.5731]]}, "structure_after_r2scan": {"lattice_angstrom": [[10.9, 0.0, 0.0], [0.0, 10.9, 0.0], [0.0, 0.0, 30.923]], "sites_fractional": [["Ga", 0.0197, 0.9997, 0.441], ["Ga", 0.2135, 0.2368, 0.4526], ["Ga", 0.9511, 0.4628, 0.4432], ["Ga", 0.2444, 0.7621, 0.441], ["Ga", 0.5261, 0.0371, 0.4365], ["Ga", 0.7498, 0.2457, 0.4294], ["Ga", 0.4749, 0.5057, 0.4389], ["Ga", 0.7156, 0.7147, 0.4402], ["P", 0.1144, 0.3721, 0.4019], ["P", 0.3657, 0.1371, 0.4016], ["P", 0.1287, 0.8781, 0.3931], ["P", 0.365, 0.6361, 0.3949], ["P", 0.6123, 0.3798, 0.3965], ["P", 0.8835, 0.115, 0.3949], ["P", 0.6239, 0.875, 0.3991], ["P", 0.8661, 0.6177, 0.3973], ["Ga", 0.0013, 0.2483, 0.3527], ["Ga", 0.2557, 0.005, 0.3527], ["Ga", 0.998, 0.7481, 0.3531], ["Ga", 0.2439, 0.4983, 0.3546], ["Ga", 0.4934, 0.2506, 0.353], ["Ga", 0.751, 0.9958, 0.3527], ["Ga", 0.4989, 0.7525, 0.3526], ["Ga", 0.7438, 0.4959, 0.3516], ["P", 0.125, 0.125, 0.3084], ["P", 0.375, 0.375, 0.3084], ["P", 0.125, 0.625, 0.3084], ["P", 0.375, 0.875, 0.3084], ["P", 0.625, 0.125, 0.3084], ["P", 0.875, 0.375, 0.3084], ["P", 0.625, 0.625, 0.3084], ["P", 0.875, 0.875, 0.3084], ["Ga", 0.0, 0.0, 0.2644], ["Ga", 0.25, 0.25, 0.2644], ["Ga", 0.0, 0.5, 0.2644], ["Ga", 0.25, 0.75, 0.2644], ["Ga", 0.5, 0.0, 0.2644], ["Ga", 0.75, 0.25, 0.2644], ["Ga", 0.5, 0.5, 0.2644], ["Ga", 0.75, 0.75, 0.2644], ["P", 0.125, 0.375, 0.2203], ["P", 0.375, 0.125, 0.2203], ["P", 0.125, 0.875, 0.2203], ["P", 0.375, 0.625, 0.2203], ["P", 0.625, 0.375, 0.2203], ["P", 0.875, 0.125, 0.2203], ["P", 0.625, 0.875, 0.2203], ["P", 0.875, 0.625, 0.2203], ["Ga", 0.0, 0.25, 0.1762], ["Ga", 0.25, 0.0, 0.1762], ["Ga", 0.0, 0.75, 0.1762], ["Ga", 0.25, 0.5, 0.1762], ["Ga", 0.5, 0.25, 0.1762], ["Ga", 0.75, 0.0, 0.1762], ["Ga", 0.5, 0.75, 0.1762], ["Ga", 0.75, 0.5, 0.1762], ["P", 0.125, 0.125, 0.1322], ["P", 0.375, 0.375, 0.1322], ["P", 0.125, 0.625, 0.1322], ["P", 0.375, 0.875, 0.1322], ["P", 0.625, 0.125, 0.1322], ["P", 0.875, 0.375, 0.1322], ["P", 0.625, 0.625, 0.1322], ["P", 0.875, 0.875, 0.1322], ["Ga", 0.0039, 0.9957, 0.087], ["Ga", 0.2487, 0.2522, 0.0866], ["Ga", 0.007, 0.4944, 0.0876], ["Ga", 0.252, 0.7477, 0.0879], ["Ga", 0.5014, 0.0008, 0.0873], ["Ga", 0.7563, 0.2434, 0.0887], ["Ga", 0.5037, 0.4985, 0.09], ["Ga", 0.7482, 0.7516, 0.087], ["P", 0.1356, 0.3827, 0.0384], ["P", 0.3694, 0.1193, 0.0429], ["P", 0.1227, 0.8607, 0.0415], ["P", 0.3889, 0.6299, 0.0468], ["P", 0.6222, 0.3631, 0.0474], ["P", 0.8893, 0.132, 0.0429], ["P", 0.6331, 0.8893, 0.041], ["P", 0.8683, 0.6086, 0.0469], ["Ga", 0.0185, 0.2462, 0.9941], ["Ga", 0.2267, 0.0089, 0.0001], ["Ga", 0.9821, 0.7301, 0.002], ["Ga", 0.2936, 0.4947, 0.9992], ["Ga", 0.4869, 0.2579, 0.003], ["Ga", 0.7875, 0.9926, 0.9984], ["Ga", 0.5175, 0.7479, 0.001], ["Ga", 0.7265, 0.4979, 0.0039], ["O", 0.484, 0.4764, 0.7125], ["Ta", 0.9726, 0.7135, 0.5005], ["O", 0.984, 0.5245, 0.4985], ["O", 0.8869, 0.8576, 0.9807], ["O", 0.112, 0.2343, 0.5991], ["O", 0.1512, 0.5042, 0.891], ["O", 0.0154, 0.6316, 0.9529], ["O", 0.3362, 0.2234, 0.8972], ["O", 0.882, 0.4205, 0.5877], ["O", 0.6817, 0.5811, 0.6857], ["O", 0.1262, 0.7942, 0.7838], ["O", 0.8345, 0.1536, 0.6373], ["Ta", 0.7476, 0.7537, 0.8428], ["O", 0.6273, 0.7742, 0.7348], ["Ta", 0.6, 0.6304, 0.5301], ["O", 0.8386, 0.3112, 0.7843], ["O", 0.6595, 0.2386, 0.7403], ["Ta", 0.9423, 0.3553, 0.7395], ["O", 0.3066, 0.7066, 0.8758], ["Ta", 0.5362, 0.5228, 0.6563], ["In", 0.781, 0.753, 0.6898], ["O", 0.3172, 0.8535, 0.4838], ["O", 0.0849, 0.8083, 0.8975], ["Ta", 0.9698, 0.6807, 0.7816], ["O", 0.447, 0.5867, 0.5518], ["O", 0.2623, 0.9856, 0.8574], ["O", 0.5119, 0.0357, 0.579], ["In", 0.4052, 0.1075, 0.834], ["Ta", 0.6675, 0.2618, 0.8011], ["In", 0.9229, 0.8998, 0.9173], ["O", 0.2111, 0.5511, 0.5658], ["Ta", 0.1002, 0.1534, 0.5436], ["Ta", 0.3793, 0.9301, 0.5322], ["O", 0.9583, 0.3138, 0.9442], ["O", 0.545, 0.2652, 0.8571], ["In", 0.3218, 0.4525, 0.7496], ["O", 0.4892, 0.0209, 0.4938], ["O", 0.9356, 0.196, 0.5358], ["O", 0.5022, 0.003, 0.8792], ["O", 0.5334, 0.8122, 0.5385], ["O", 0.6863, 0.8844, 0.8073], ["Ta", 0.3256, 0.634, 0.599], ["O", 0.7952, 0.7055, 0.4939], ["O", 0.0805, 0.4263, 0.6589], ["O", 0.6787, 0.4832, 0.5275], ["O", 0.4862, 0.4878, 0.8998], ["O", 0.5044, 0.771, 0.9419], ["O", 0.9445, 0.7818, 0.7285], ["In", 0.1877, 0.1031, 0.908], ["O", 0.7907, 0.6438, 0.7911], ["O", 0.2198, 0.6068, 0.7269], ["O", 0.6534, 0.2344, 0.553], ["In", 0.2974, 0.7519, 0.7605], ["O", 0.4115, 0.8968, 0.7714], ["O", 0.0172, 0.9241, 0.6505], ["Ta", 0.536, 0.2142, 0.601], ["In", 0.6723, 0.0581, 0.8933], ["O", 0.8285, 0.3216, 0.6939], ["O", 0.9428, 0.4062, 0.8609], ["Ta", 0.4728, 0.3132, 0.9102], ["O", 0.6321, 0.6301, 0.9894], ["O", 0.0931, 0.3392, 0.7787], ["O", 0.5773, 0.6325, 0.4651], ["Ta", 0.7322, 0.147, 0.6942], ["O", 0.8409, 0.3476, 0.4643], ["In", 0.6253, 0.6184, 0.9214], ["O", 0.3058, 0.1884, 0.7873], ["In", 0.8686, 0.6036, 0.5937], ["O", 0.5949, 0.1617, 0.6525], ["O", 0.7366, 0.4601, 0.9459], ["O", 0.5797, 0.392, 0.621], ["O", 0.0429, 0.9943, 0.5667], ["O", 0.614, 0.0166, 0.7132], ["O", 0.2606, 0.6288, 0.963], ["In", 0.2421, 0.3319, 0.643], ["O", 0.0697, 0.0563, 0.779], ["O", 0.6072, 0.4237, 0.7972], ["O", 0.2829, 0.965, 0.9469], ["In", 0.0195, 0.9642, 0.717], ["Ta", 0.1843, 0.1674, 0.7451], ["In", 0.8089, 0.3439, 0.5322], ["In", 0.6182, 0.8584, 0.5969], ["O", 0.1125, 0.1055, 0.473], ["O", 0.0078, 0.0416, 0.883], ["O", 0.3525, 0.431, 0.4685], ["O", 0.7977, 0.0609, 0.9436], ["O", 0.4891, 0.6798, 0.6311], ["O", 0.5865, 0.6833, 0.8536], ["Ta", 0.1159, 0.4043, 0.8367], ["In", 0.907, 0.4965, 0.9189], ["O", 0.3733, 0.2509, 0.6047], ["O", 0.2632, 0.0526, 0.5429], ["O", 0.9773, 0.8692, 0.4766], ["O", 0.0575, 0.5683, 0.814], ["O", 0.2732, 0.3016, 0.7105], ["O", 0.7411, 0.8877, 0.6454], ["In", 0.3866, 0.8699, 0.9021], ["O", 0.5713, 0.099, 0.7962], ["O", 0.8484, 0.0479, 0.7192], ["O", 0.036, 0.2246, 0.7118], ["O", 0.5623, 0.2151, 0.9495], ["In", 0.4216, 0.574, 0.8443], ["In", 0.8805, 0.9899, 0.6082], ["Ta", 0.5779, 0.9317, 0.7625], ["O", 0.7565, 0.882, 0.8864], ["O", 0.1803, 0.2958, 0.5093], ["In", 0.0783, 0.606, 0.681], ["O", 0.2884, 0.4453, 0.8195], ["O", 0.3516, 0.4974, 0.6389], ["O", 0.1959, 0.7029, 0.6375], ["In", 0.9272, 0.222, 0.8842], ["O", 0.7004, 0.6779, 0.58], ["O", 0.664, 0.1264, 0.4585], ["In", 0.1268, 0.8528, 0.602], ["Ta", 0.1684, 0.6583, 0.9141], ["O", 0.9254, 0.7997, 0.8263], ["O", 0.7647, 0.1803, 0.8517], ["O", 0.1222, 0.1246, 0.9731], ["In", 0.6155, 0.5812, 0.7553], ["O", 0.9588, 0.5317, 0.7365], ["O", 0.1409, 0.6699, 0.4758], ["O", 0.1197, 0.2499, 0.8647], ["O", 0.2082, 0.0326, 0.7102], ["O", 0.8042, 0.6462, 0.8905], ["In", 0.0904, 0.9316, 0.8308], ["In", 0.6591, 0.063, 0.523], ["In", 0.2017, 0.4896, 0.5039], ["O", 0.3922, 0.3752, 0.9722], ["O", 0.429, 0.6197, 0.7793], ["In", 0.9506, 0.3031, 0.6349], ["O", 0.9183, 0.6645, 0.652], ["O", 0.7605, 0.9482, 0.5586], ["O", 0.9922, 0.7304, 0.5601], ["O", 0.3068, 0.8134, 0.5764]]}, "definitions": "The barrier for holes is the channel's valence edge less the insulator's, and that for electrons is the insulator's conduction edge less the channel's. By our own rule, the glass's valence edge passes over one filled level for every 20 anions, which in oxides usually puts it 0.2 to 0.7 eV under the highest, and with nitrogen can put it further. Its conduction edge passes over up to as many empty levels that are spread over fewer than ten atoms.", "run_times": ["r²SCAN and HSE06 on the channel's crystal in our DFT code (8 atoms): 15 s on 16 vCPUs (AMD EPYC).", "melt, quench and vibrations of the glass with PET-MAD, 6 runs (110 atoms): 919 to 1,064 s each on 4 vCPUs (Intel Xeon).", "r²SCAN relaxation of the glass in our DFT code, 6 runs (110 atoms): 269 to 684 s each on 16 vCPUs (AMD EPYC, Intel Xeon).", "levels of the glass in our DFT code, once with HSE06 and twice with dielectric-dependent PBE0, 6 runs (110 atoms): 486 to 1,222 s each on 16 vCPUs (Intel Xeon).", "melt and quench of the insulator on the channel with PET-MAD, 10 runs (222 atoms): 663 to 2,056 s each on 16 vCPUs (AMD EPYC, Intel Xeon).", "r²SCAN relaxation of the stack in our DFT code, 10 runs (222 atoms): 133 to 417 s each on 16 vCPUs (AMD EPYC, Intel Xeon)."]}